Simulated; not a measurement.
{"formula": "Zn2GaTaN4", "space_group": "Pmn2_1", "property": "dielectric response", "method": {"name": "r²SCAN perturbation theory, at 0 K", "program": "dft", "known_error": "In our tests against measurements, in r²SCAN, electronic permittivities over 5, in transition metals' compounds, were typically 16% too high (12 crystals), and static ones under 20 in those compounds were 13% off (10, mostly measured at room temperature)."}, "notes": ["The indices and the reflectance, at normal incidence, hold well below the gap and above the vibrations, and the polarisability is by Clausius and Mossotti's relation. A single permittivity is a mean over directions, and the single index and the reflectance follow from the mean electronic permittivity. The principal indices are listed lowest first, and the birefringence is their spread.", "Tensors have x along a and y in the plane of a and b, and a Born tensor is that of the atom at its site's listed position, with a row for each direction of the field. An element's sites are numbered in the structure's order.", "The listed frequencies are harmonic, at Γ and transverse, with each degenerate set given once. Stability away from Γ wasn't calculated.", "The static permittivity is for a cell that keeps its shape, so it leaves out any part from a piezoelectric strain.", "The values leave out spin–orbit coupling.", "The remaining notes are on the crystal's structure and ground state.", "The gap in r²SCAN is typically 20 to 30% too narrow, by our tests."], "caution": "Some of these results are doubtful; see the notes after them.", "structure": {"cell": {"a": 6.546, "b": 5.661, "c": 5.277}, "sites": [["Zn", "4b", 0.2498, 0.1685, 0], ["Ga", "2a", 0, 0.6732, -0.0002], ["Ta", "2a", 0, 0.3335, 0.5006], ["N", "2a", 0, 0.3498, 0.134], ["N", "2a", 0, 0.6536, 0.6306], ["N", "4b", 0.2503, 0.1735, 0.6117]], "relaxed_in": "r²SCAN", "starting_structure": "a calculated one from the Alexandria database"}, "values": {"static_permittivity": 11.3, "electronic_permittivity": 5.99, "ionic_permittivity": 5.33, "refractive_index": 2.45, "principal_refractive_indices": [2.409, 2.435, 2.5], "birefringence": 0.091, "reflectance_below_the_gap": 0.176, "electronic_polarisability_Å3_per_formula_unit": 14.6, "static_permittivity_tensor": [[11.0, 0, 0], [0, 10.3, 0], [0, 0, 12.6]], "electronic_permittivity_tensor": [[5.93, 0, 0], [0, 5.8, 0], [0, 0, 6.25]], "born_charges_e": [{"site": "Zn", "mean": 2.07, "tensor": [[1.79, -0.07, 0.12], [0.16, 2.27, 0], [-0.18, 0.17, 2.14]]}, {"site": "Ga", "mean": 2.93, "tensor": [[3.42, 0, 0], [0, 2.3, 0.12], [0, -0.48, 3.05]]}, {"site": "Ta", "mean": 3.81, "tensor": [[3.85, 0, 0], [0, 3.36, 0.06], [0, 0.21, 4.22]]}, {"site": "N1", "mean": -2.75, "tensor": [[-1.95, 0, 0], [0, -1.94, 0.16], [0, 0.21, -4.37]]}, {"site": "N2", "mean": -2.64, "tensor": [[-1.98, 0, 0], [0, -3.33, -0.63], [0, -0.78, -2.6]]}, {"site": "N3", "mean": -2.74, "tensor": [[-3.46, 0.76, -0.47], [0.44, -2.47, 0.29], [-0.42, 0.18, -2.29]]}], "infrared_active_frequencies_cm-1": [112, 128, 143, 151, 153, 155, 177, 177, 189, 190, 201, 231, 236, 251, 257, 260, 429, 443, 467, 489, 495, 516, 520, 542, 555, 557, 582, 596, 642, 674, 688, 689, 739, 816, 821], "permittivity_that_each_adds": [0.0, 0.0, 0.0, 0.02, 0.11, 0.0, 0.18, 0.0, 0.01, 0.05, 0.16, 0.13, 0.08, 0.07, 0.15, 0.01, 0.65, 0.98, 0.46, 0.01, 0.24, 0.16, 0.0, 0.0, 0.31, 0.01, 0.03, 0.01, 0.79, 0.16, 0.35, 0.05, 0.17, 0.0, 0.0], "other_optical_frequencies_cm-1": [105, 118, 140, 179, 235, 417, 458, 516, 560, 665], "highest_polar_longitudinal_frequency_cm-1": 825}, "ground_state": {"method": "r²SCAN", "program": "dft", "energy_above_hull_meV_per_atom": 2, "magnetic_order": "none"}, "notes_on_the_results": {"notes": ["The k-mesh may be coarse for the vibrations. It wasn't refined further, since a small error in their forces would change the static permittivity by under 4%.", "Of the 5.33 that the ions add to the mean permittivity, 0.98 comes from the vibration at 443 cm⁻¹ (kinetic energy 90% N), 0.79 from that at 642 cm⁻¹ (91% N) and 0.65 from that at 429 cm⁻¹ (92% N). The lowest vibration that adds 0.1 or more is at 153 cm⁻¹ (65% Zn and 27% Ta), and adds 0.11. The polar vibrations' mean frequency, weighted by what each adds and taken over inverse squares, is 365 cm⁻¹.", "The lowest optical vibration's kinetic energy is 60% Ta and 25% Ga, and the highest one's 99% N."]}, "run_times": {"this_property": ["r²SCAN DFPT Γ-point phonons, permittivity and Born charges with their ground state (16 atoms, 48 k-points, further k-points of its own for the field's response): 40 s on 16 vCPUs (AMD EPYC)."]}}